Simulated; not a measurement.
{"formula": "KTl2MoF6", "space_group": "Fm-3m", "property": "dielectric response", "method": {"name": "r²SCAN+U (U = 2.7 eV on Mo) finite displacements for the vibrations and the Born charges, by forces and Berry phases, and HSE06 perturbation theory for the electronic permittivity, at 0 K, in its magnetic order", "program": "dft", "known_error": "In our tests of this method on magnetic insulators in which HSE06 gave a value, most of them with a U, the electronic permittivity was typically 5% from the measured one (12 crystals, whose mean errors reached 10%), and the static one typically 7% (15, many measured at room temperature, whose mean errors reached 21%), but no tested crystal had a moment on a 4d or 5d metal."}, "notes": ["Perturbation theory here doesn't take r²SCAN with spin, so the electronic permittivity is HSE06's, on the same structure.", "The indices and the reflectance, at normal incidence, hold well below the gap and above the vibrations, and the polarisability is by Clausius and Mossotti's relation.", "Tensors have x along a and y in the plane of a and b, and a Born tensor is that of the atom at its site's listed position, with a row for each direction of the field.", "The listed frequencies are harmonic, at Γ and transverse, with each degenerate set given once, and a negative one is imaginary. Stability away from Γ wasn't calculated.", "The values leave out spin–orbit coupling.", "The remaining notes are on the crystal's structure and ground state.", "The gap in r²SCAN+U may be too narrow, but a U on Mo or W can also open a gap in a crystal that is really a metal.", "r²SCAN+U can choose the wrong magnetic order, or give one to a crystal that really has none."], "caution": "The crystal's structure or ground state is in some doubt; see the notes after the results.", "values": {"static_permittivity": null, "electronic_permittivity": 2.65, "ionic_permittivity": null, "refractive_index": 1.63, "principal_refractive_indices": [1.627, 1.627, 1.627], "birefringence": 0.0, "reflectance_below_the_gap": 0.057, "electronic_polarisability_Å3_per_formula_unit": 15.7, "static_permittivity_tensor": null, "electronic_permittivity_tensor": [[2.65, 0, 0], [0, 2.65, 0], [0, 0, 2.65]], "born_charges_e": [{"site": "K", "mean": 1.33}, {"site": "Tl", "mean": 1.65}, {"site": "Mo", "mean": 3.08}, {"site": "F", "mean": -1.29, "tensor": [[-1.74, 0, 0], [0, -1.06, 0], [0, 0, -1.06]]}], "infrared_active_frequencies_cm-1": [-42, 152, 236, 484], "permittivity_that_each_adds": null, "other_optical_frequencies_cm-1": [-94, -39, 118, 129, 471, 545], "highest_polar_longitudinal_frequency_cm-1": 535}, "structure": {"cell": {"a": 9.056}, "sites": [["K", "4a", 0, 0, 0], ["Tl", "8c", 0.25, 0.25, 0.25], ["Mo", "4b", 0.5, 0.5, 0.5], ["F", "24e", 0.2731, 0, 0]], "relaxed_in": "r²SCAN+U (U = 2.7 eV on Mo)", "starting_structure": "a measured one from the Crystallography Open Database"}, "ground_state": {"method": "r²SCAN+U", "program": "dft", "energy_above_hull_meV_per_atom": 14, "magnetic_order": "ferromagnetic", "kind_of_order_is_decided_in_this_method": false}, "notes_on_the_results": {"notes": ["The static permittivity is too unsure to count as a result. A vibration at Γ is imaginary, at 94i cm⁻¹, so in r²SCAN+U the crystal would distort, unless zero-point motion or heat holds it. The ions' response holds only at a minimum. Moving the atoms along the vibration at 94i cm⁻¹ would lower the space group to I4/m, R-3 or C2/m, or further, depending on how its components are combined. From the electrons and the real vibrations alone, the static permittivity would be 4.59. That leaves out a polar vibration that came out imaginary or at zero, so a real crystal's value may be far higher for a field along that vibration's dipole.", "The lowest optical vibration's kinetic energy is 100% F, and the highest one's 100% F.", "The structure's symmetry forbids piezoelectricity.", "For comparison, the crystal was relaxed again and calculated wholly in PBEsol, with a U of 4.38 eV on Mo. Its volume there is 0.9% smaller. Its gap on the k-mesh is then 2.24 eV. That gives a mean electronic permittivity of 2.90 and no firm static one, with the lowest vibration at 99i cm⁻¹. That relaxation, and any run in PBEsol with phonons or Berry phases, count in this record's times, but not in its values.", "The remaining notes are on the crystal's structure and ground state.", "The magnetic order is undecided, since the lowest states are too close to rank with confidence."]}, "run_times": {"this_property": ["r²SCAN+U finite-difference Γ-point phonons with their ground state (10 atoms, 5×5×5 k-mesh, spin-polarised): 50 s on 16 vCPUs (AMD EPYC).", "r²SCAN+U single point with Berry-phase polarisation, 7 runs (10 atoms, 5×5×5 k-mesh, spin-polarised): 9 to 25 s each on 4 vCPUs (AMD EPYC), summing to 1.8 min.", "HSE06 single point (10 atoms, 3×3×3 k-mesh, spin-polarised): 11 s on 16 vCPUs (AMD EPYC).", "HSE06 DFPT permittivity and Born charges with their ground state (10 atoms, 3×3×3 k-mesh, further k-points of its own for the field's response, spin-polarised): 2.1 min on 16 vCPUs (AMD EPYC).", "PBEsol+U single point, 2 runs (10 atoms, spin-polarised): 7 s (4×4×4 k-mesh) and 10 s (6×6×6 k-mesh) on 4 vCPUs (AMD EPYC).", "PBEsol+U relaxation (10 atoms, 4×4×4 k-mesh, spin-polarised, 4 steps): 11 s on 4 vCPUs (AMD EPYC).", "PBEsol+U single point with band energies, 3 runs (10 atoms, 6×6×6 k-mesh, spin-polarised): from 10 s (bands at 13 k-points) to 17 s (bands at 32 k-points) on 4 vCPUs (AMD EPYC), summing to 38 s.", "PBEsol+U DFPT Γ-point phonons, permittivity and Born charges with their ground state (10 atoms, 5×5×5 k-mesh, further k-points of its own for the field's response, spin-polarised): 35 s on 16 vCPUs (AMD EPYC).", "Together these used 71 vCPU-minutes."]}}